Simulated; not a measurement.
{"formula": "BaAgAuSb2", "space_group": "P4/nmm", "property": "electric field gradients and quadrupole couplings", "method": {"name": "r²SCAN+rVV10", "program": "dft", "known_error": "These runs use's own PAW data, which differ from the ground state's."}, "notes": ["The gradients are for atoms at rest. Vzz is the tensor's principal value of largest size. A coupling is the size of eQVzz/h, for the isotope's tabulated quadrupole moment Q (Stone, IAEA, INDC(NDS)-0833, 2021). A site's number counts its element's sites in the structure's order.", "Spin–orbit coupling is left out, which can move the gradients at and beside Au and Sb. In our tests it moved some heavy elements' by next to nothing, and Bi's in Bi₂Se₃ by over half."], "caution": "Some of these results are doubtful; see the notes after them.", "structure": {"origin_choice": 2, "cell": {"a": 4.833, "c": 11.386}, "sites": [["Ba", "2c", 0.25, 0.25, 0.2452], ["Ag", "2a", 0.75, 0.25, 0], ["Au", "2c", 0.25, 0.25, 0.6302], ["Sb", "2b", 0.75, 0.25, 0.5], ["Sb", "2c", 0.25, 0.25, 0.8674]], "relaxed_in": "r²SCAN+rVV10", "starting_structure": "a calculated one, made by putting other elements into a structure from the Materials Project or the Crystallography Open Database and relaxing it with the learned potential PET-OMat"}, "values": {"sites": {"Ba": {"Vzz_1e21_V_per_m2": 3.31, "asymmetry": 0.0, "isotope": "137Ba", "quadrupole_coupling_size_MHz": 18.9, "highest_NQR_line_MHz": 9.45}, "Ag": {"Vzz_1e21_V_per_m2": -1.33, "asymmetry": 0.0}, "Au": {"Vzz_1e21_V_per_m2": -12.0, "asymmetry": 0.0, "Vzz_axis": "along c (towards a neighbouring Sb)", "isotope": "197Au", "quadrupole_coupling_size_MHz": 159, "highest_NQR_line_MHz": 79.4}, "Sb1": {"Vzz_1e21_V_per_m2": -26.4, "asymmetry": 0.0, "isotope": "121Sb", "quadrupole_coupling_size_MHz": 346, "highest_NQR_line_MHz": 104}, "Sb2": {"Vzz_1e21_V_per_m2": 9.64, "asymmetry": 0.0, "isotope": "121Sb", "quadrupole_coupling_size_MHz": 127, "highest_NQR_line_MHz": 38.0}}}, "ground_state": {"method": "r²SCAN+rVV10", "program": "dft", "energy_above_hull_meV_per_atom": 0, "magnetic_order": "none"}, "notes_on_the_results": {"notes": ["By Löwdin's projections in the DFT code, Au's d orbitals hold 9.64 electrons, and dxy + dx²−y² − (dxz + dyz)/2 − dz² is −0.01, with z along the axis of Vzz. These counts move charge from anions to cations, so they compare only between sites with like neighbours, and to about 0.03 electron. A positive imbalance makes Vzz more positive, but uneven p orbitals, which aren't counted, often outweigh it.", "The gradient at Au is less sure than the known error says. Those of linear gold(I) were 11 to 38% too small, and those of square-planar gold(III) up to 1.9 mm/s off, most of all where the measured one is near zero.", "At Ba, Ag, Sb1 and Sb2, a coarser mesh of k-points may change the gradient by up to a quarter, or by 0.04 × 10²¹ V/m² where it is small.", "The remaining notes are on the crystal's structure and ground state.", "The crystal's relaxation began in space group P2_1/m with 10 atoms in the primitive cell, and ended within 0.03 Å of the higher symmetry of space group P4/nmm."]}, "run_times": {"this_property": ["r²SCAN+rVV10 single point with electric field gradients (10 atoms, 1,440 k-points): 52 s on 16 vCPUs (Intel Xeon).", "r²SCAN+rVV10 single point with electric field gradients on a coarser k-mesh as a check (10 atoms, 720 k-points): 2.6 min on 4 vCPUs (Intel Xeon).", "r²SCAN+rVV10 single point (10 atoms, 300 k-points): 22 s on 16 vCPUs (AMD EPYC).", "Together these used 30 vCPU-minutes."]}}